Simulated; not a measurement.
{"formula": "ScZr6In", "space_group": "P-6m2", "property": "plasma frequency and Fermi velocity", "method": {"name": "r²SCAN", "program": "The DFT code and BoltzTraP2 26.3.1", "known_error": "In our tests on 28 metals, its plasma frequencies missed the measured ones by 13% in the median and were mostly too high, most of all in the magnets Fe and FeSn, at 1.7 and 2.6 times the measured."}, "notes": ["BoltzTraP2 interpolated the bands from 572 irreducible k-points. The sums over the Fermi surface are at 300 K, without spin–orbit coupling. The plasma frequency is Drude's, unscreened. All electrons are taken to have one mean free path λ, which isn't calculated. Correlations that make electrons heavier are left out."], "structure": {"cell": {"a": 6.417, "c": 5.169}, "sites": [["Sc", "1a", 0, 0, 0], ["Zr", "3j", 0.4962, 0.5038, 0], ["Zr", "3k", 0.8347, 0.1653, 0.5], ["In", "1d", "1/3", "2/3", 0.5]], "relaxed_in": "r²SCAN", "starting_structure": "a calculated one from the Alexandria database"}, "values": {"plasma_frequency_eV": 1.45, "rms_fermi_velocity_1e5_m_per_s": 2.08, "resistivity_times_mean_free_path_1e-16_ohm_m2": 53.1, "lowest_plasma_frequency_eV": 1.36, "highest_plasma_frequency_eV": 1.61, "resistivity_times_mean_free_path_along_best_axis_1e-16_ohm_m2": 43.2, "resistivity_times_mean_free_path_along_worst_axis_1e-16_ohm_m2": 60.0}, "ground_state": {"method": "r²SCAN", "program": "dft", "energy_above_hull_meV_per_atom": 49, "magnetic_order": "none"}, "notes_on_the_results": {"notes": ["The plasma frequency is 1.36 eV in the ab plane and 1.61 along c, with a root mean square of 1.45. On their own k-mesh, these sums have 0.43 states per eV and atom at the Fermi level.", "The resistivity times λ is 60.0 × 10⁻¹⁶ Ω m² in the ab plane and 43.2 along c, with a harmonic mean of 53.1."]}, "run_times": {"this_property": ["r²SCAN single point with band energies, 2 runs (8 atoms, 288 k-points): 25 s (bands at 50 k-points) and 34 s (bands at 98 k-points) on 4 vCPUs (Intel Xeon).", "r²SCAN single point with band energies, 5 runs (8 atoms, 288 k-points): from 20 s to 29 s (both of those: bands at 320 k-points) on 16 vCPUs (Intel Xeon), summing to 2.0 min.", "BoltzTraP2, band interpolation and Boltzmann transport, 4 runs (8 atoms, 7 bands): from 4 s (50 irreducible k-points) to 5 s (572 irreducible k-points) on 4 vCPUs (AMD EPYC), summing to 18 s.", "Together these used 38 vCPU-minutes."]}}